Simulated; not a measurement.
{"formula": "Na2ThF6", "space_group": "P321", "property": "Raman spectrum", "method": {"name": "harmonic modes at Γ, from force constants, Born charges and Raman tensors by perturbation theory in r²SCAN, with Placzek's formula for a powder's areas at 532 nm and 300 K, off resonance", "program": "The DFT code, with our own scripts for the modes, their symmetries and their areas", "known_error": "In our tests on 40 insulators, half of 110 measured Raman lines were met within 1.4%, and nine in ten within 7%; the line of largest area was the one that is measured strongest in 8 of 10 crystals (whose spectra we took from memory), and no efficiency was set against a measured one."}, "notes": ["Strongest means of largest area. Widths aren't calculated, and a narrow line may stand taller.", "Only a few kinds of bond are examined in naming a mode's motion, so it may also stretch others.", "The vibrations are calculated without spin–orbit coupling, which can shift them with such heavy atoms.", "Stability away from Γ wasn't calculated.", "The remaining notes are on the crystal's structure and ground state.", "The gap of a halide in r²SCAN is typically 25 to 35% too narrow, by our tests.", "With spin–orbit coupling a gap in r²SCAN is usually too narrow, so it needn't be nearer the real one than the gap without."], "structure": {"cell": {"a": 5.946, "c": 3.838}, "sites": [["Na", "2d", "1/3", "2/3", 0.4111], ["Th", "1a", 0, 0, 0], ["F", "3e", 0.618, 0, 0], ["F", "3f", 0.2536, 0, 0.5]], "relaxed_in": "r²SCAN", "starting_structure": "a calculated one from the Materials Project"}, "values": {"lines_allowed_by_symmetry": 11, "strongest_line_cm-1": 459, "strongest_line_percent_of_area": 46, "strongest_line_efficiency_1e-9_per_cm_per_sr": 21, "total_efficiency_1e-9_per_cm_per_sr": 46, "lines": [{"frequency_cm-1": 79, "symmetry": "A1", "area_percent_of_strongest": 5, "kinetic_energy_and_motion": "Na 100%"}, {"frequency_cm-1": 146, "symmetry": "E", "area_percent_of_strongest": 18, "kinetic_energy_and_motion": "F 87%"}, {"frequency_cm-1": 196, "symmetry": "E", "area_percent_of_strongest": 4, "kinetic_energy_and_motion": "F 64%, Na 27%"}, {"frequency_cm-1": 211, "symmetry": "E", "area_percent_of_strongest": 4, "kinetic_energy_and_motion": "Na 50%, F 41%; stretches Na–F"}, {"frequency_cm-1": 224, "symmetry": "E", "area_percent_of_strongest": 4, "kinetic_energy_and_motion": "Na 86%; stretches Na–F"}, {"frequency_cm-1": 272, "symmetry": "E", "area_percent_of_strongest": 7, "kinetic_energy_and_motion": "F 82%; stretches Na–F and Th–F"}, {"frequency_cm-1": 288, "symmetry": "E", "area_percent_of_strongest": 26, "kinetic_energy_and_motion": "F 97%; stretches Th–F"}, {"frequency_cm-1": 328, "symmetry": "E", "area_percent_of_strongest": 9, "kinetic_energy_and_motion": "F 95%; stretches Na–F"}, {"frequency_cm-1": 344, "symmetry": "A1", "area_percent_of_strongest": 33, "kinetic_energy_and_motion": "F 100%; stretches Th–F"}, {"frequency_cm-1": 367, "symmetry": "E", "area_percent_of_strongest": 8, "kinetic_energy_and_motion": "F 95%; stretches Th–F"}, {"frequency_cm-1": 459, "symmetry": "A1", "area_percent_of_strongest": 100, "kinetic_energy_and_motion": "F 100%; stretches Th–F"}], "optical_modes_by_where_symmetry_allows_them": {"Raman": "3A1", "infrared": "5A2", "Raman and infrared": "8E"}, "mean_electronic_permittivity": 2.29}, "ground_state": {"method": "r²SCAN", "program": "dft", "energy_above_hull_meV_per_atom": 0, "magnetic_order": "none"}, "notes_on_the_results": {"notes": ["In the vibration at 459 cm⁻¹, with the largest move of an atom taken as 0.1 Å, the first-order changes of length include +0.06 to +0.10 Å for Th–F (2.27 to 2.44 Å long, and changing most at 2.27) and −0.06 to −0.03 Å for Na–F (2.28 to 2.43 Å long, and changing most at 2.28).", "For the three strongest lines, the sites with at least 15% of the kinetic energy are: F1 (50%) and F2 (50%) in the A1 line at 459 cm⁻¹; F2 (50%) and F1 (50%) in the A1 line at 344 cm⁻¹; F2 (92%) in the E line at 288 cm⁻¹. An element's sites are numbered in the structure's order.", "Polar modes are given at their transverse frequencies, with only the Raman area that is scattered within about 15 cm⁻¹ of those. Their longitudinal and oblique waves scatter at other frequencies, up to 475 cm⁻¹, and are left out of the lines, the total and the shares."]}, "run_times": {"this_property": ["r²SCAN DFPT Γ-point phonons, permittivity and Born charges with their ground state (9 atoms, 96 k-points, further k-points of its own for the field's response): 16 s on 16 vCPUs (AMD EPYC).", "r²SCAN DFPT Raman tensors and χ⁽²⁾ with their ground state (9 atoms, 36 k-points, 45-point k-mesh for the density and further k-points of its own for the field's response): 19 s on 16 vCPUs (AMD EPYC).", "Together these used 9.3 vCPU-minutes."]}}